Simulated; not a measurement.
{"formula": "SrAuSi3", "space_group": "I4mm", "property": "surface energy and work function", "of": {"face": "(0 0 1)", "terminations": ["Sr, with Si at 1.19 Å beneath it as cut", "Au, with 2 Si at 1.22 Å beneath it as cut"]}, "method": {"name": "r²SCAN on a slab", "program": "dft", "known_error": "In our r²SCAN tests, work functions were 0.2 eV too low on average and up to 0.7 (37 faces of 16 crystals), and five elements' mean surface energies within 21% of measurement; compounds' are untested."}, "notes": ["The surface stress is rough: in our test on one face of a metal, it went from 0.8 to 1.9 N/m with the mesh and the thickness.", "The cut breaks 20.5 Sr–Au (3.40 Å), 20.5 Sr–Si (3.38 Å) and 5.1 Au–Si (2.52 Å) bonds per nm², for the two new faces together.", "The slab's two sides differ, so its energy and stress are their means, and any pair of numbers is in the order of the terminations.", "The slab is bare and stoichiometric. A learned potential (PET-OMat) chose its cut and starting positions, from which r²SCAN relaxed it, with its middle held. A reconstruction may have been missed, and no other thickness was tried.", "The values leave out spin–orbit coupling."], "caution": "Some of these results are doubtful; see the notes after them.", "values": {"mean_surface_energy_J_per_m2": 1.12, "work_function_eV": [2.07, 4.58], "mean_tensile_surface_stress_averaged_over_directions_N_per_m": -0.3, "outer_atoms_move_out_from_slab_middle_A": [{"Sr": -0.18}, {"Au": -0.22}]}, "structure": {"cell": {"a": 4.42, "c": 9.936}, "sites": [["Sr", "2a", 0, 0, 0], ["Au", "2a", 0, 0, 0.3656], ["Si", "2a", 0, 0, 0.6195], ["Si", "4b", 0, 0.5, 0.2431]], "relaxed_in": "r²SCAN", "starting_structure": "a calculated one from the Materials Project", "slab": {"atoms": 15, "thickness_A": 14.9, "surface_cell": {"a": 4.42, "b": 4.42, "gamma": 90.0}}}, "ground_state": {"method": "r²SCAN", "program": "dft", "energy_above_hull_meV_per_atom": 77, "magnetic_order": "none"}, "notes_on_the_results": {"notes": ["The final run, on a finer mesh than the relaxation's, leaves forces of up to 0.11 eV/Å, so the moves are rough.", "Another cut of this face gives 1.09 J/m², as the mean of its two sides."]}, "run_times": {"this_property": ["The learned potential PET-OMat, first guess at the structure, which DFT may not use (5 atoms): 13 s on 4 vCPUs (AMD EPYC).", "The learned potential PET-OMat, screening and relaxations of candidate slabs, 3 runs (at most 112 atoms): from 42 s (1 face) to 2.1 min (12 faces) on 16 vCPUs (AMD EPYC), summing to 3.7 min.", "r²SCAN relaxation in a fixed cell, 6 runs (cell with vacuum): from 13 s (15 atoms, 81 k-points, 4 steps) to 2.9 min (40 atoms, 35 k-points, 9 steps) on 16 vCPUs (AMD EPYC), summing to 8.9 min.", "r²SCAN single point, 7 runs: from 30 s (20 atoms, 169 k-points, cell with vacuum) to 2.7 min (40 atoms, 70 k-points, cell with vacuum) on 16 vCPUs (AMD EPYC), summing to 9.0 min.", "r²SCAN single point, 4 runs: from 32 s (15 atoms, 169 k-points, cell with vacuum) to 68 s (5 atoms, 2,873 k-points) on 4 vCPUs (AMD EPYC), summing to 3.3 min.", "Together these used 6.0 vCPU-hours.", "These runs were for 6 cuts of its faces together."]}}